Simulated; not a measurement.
{"formula": "Tm2Ru2O7", "space_group": "Fd-3m", "property": "orbital make-up of the electronic states", "method": {"name": "r²SCAN, with Löwdin's projections of the states", "program": "our DFT code", "known_error": "In our tests on 61 crystals, our DFT code and VASP agreed within 0.05 eV on a centre and 1 point on a share nine times in ten, but another choice of orbitals often changes a share by 10 to 60% of itself, and typically moves a centre by 0.1 eV, or by 0.3 for an early metal's d and 0.7 for a metal's p."}, "notes": ["Our DFT code projects the states on free atoms' orbitals, made orthogonal by Löwdin's method, and our own script averages over energy, so counts and shares are approximate.", "A shell's centre is the mean energy of the middle 80% of its filled states, over all its element's atoms, and its marks are the means around their 10% and 90% points. Its count includes its share of the bonds, so a formally empty shell has one too.", "What a shell has below the lowest energy that is counted, as in the 2s bands of N, O and F, is left out, so its count can be short.", "Energies are from the valence-band top, and states are counted down to −12 eV. A shell may have gaps between its marks, so its centre is a mean and needn't be a level. Weight in a distant band can pull a mark far out, and the centre too.", "The shares of the highest filled and the lowest empty state are means over any states that are degenerate with them. Those within 0.3 eV can differ, since a flatter band nearby can outweigh that state.", "The rest of the states lies in shells that aren't named, such as most elements' outer s, or in no orbital, as between the atoms. Most metals' empty p shells aren't projected on, so their neighbours' counts and shares take in part of that weight.", "The d shell of Tm is wide enough to take in part of the neighbours' states, so its weight in the filled states can be too high.", "The remaining notes are on the crystal's structure and ground state.", "Tm is calculated as trivalent, with its 4f electrons held in the core, so their moment and levels are left out. Its PAW file is pslibrary's, regenerated with an added f projector that was set by agreement with VASP.", "Tm's empty 4f level may really lie below the conduction band, and narrow the gap.", "r²SCAN can choose the wrong magnetic order, or give one to a crystal that really has none."], "caution": "The crystal's structure or ground state is in some doubt; see the notes after the results.", "structure": {"origin_choice": 2, "cell": {"a": 10.048}, "sites": [["Tm", "16c", 0, 0, 0], ["Ru", "16d", 0.5, 0.5, 0.5], ["O", "8a", 0.125, 0.125, 0.125], ["O", "48f", 0.4109, 0.125, 0.125]], "relaxed_in": "r²SCAN", "starting_structure": "a calculated one from the Materials Project"}, "values": {"filled_shells": {"Tm 5d": {"electrons_per_atom": 1.1, "centre_eV": -4.79, "lower_mark_eV": -6.8, "upper_mark_eV": -2.5}, "Ru 4d": {"electrons_per_atom": 5.8, "centre_eV": -3.65, "lower_mark_eV": -7.2, "upper_mark_eV": -0.5}, "O 2p": {"electrons_per_atom": 4.9, "centre_eV": -4.36, "lower_mark_eV": -6.9, "upper_mark_eV": -2.2}}, "shares_within_0.3_eV_of_the_valence_band_top_percent": {"Ru 4d": 76, "O 2p": 19, "Tm 5d": 1, "the rest": 3}, "shares_within_0.3_eV_of_the_conduction_band_bottom_percent": {"Ru 4d": 79, "O 2p": 17, "Tm 5d": 2, "the rest": 3}, "shares_of_the_highest_filled_state_percent": {"Ru 4d": 76, "O 2p": 20, "Tm 5d": 1, "the rest": 3}, "shares_of_the_lowest_empty_state_percent": {"Ru 4d": 82, "O 2p": 14, "Tm 5d": 1, "the rest": 3}}, "ground_state": {"method": "r²SCAN", "program": "our DFT code", "energy_above_hull_meV_per_atom": 0, "magnetic_order_without_4f_moments": "antiferromagnetic", "kind_of_order_is_decided_in_this_method": false}, "notes_on_the_results": {"notes": ["The remaining notes are on the crystal's structure and ground state.", "The magnetic order is undecided, since the states that were compared may fill their orbitals differently.", "In its magnetic order, a distortion shifts atoms by up to 0.02 Å, which is averaged out in the structure that is given.", "Without a U, the gap in r²SCAN of a compound with moments on an open d shell can be several times too narrow.", "The ground state leaves out spin–orbit coupling, which is strong on Ru, and can change or remove the moments, and with them the order and any gap."]}, "run_times": {"this_property": ["Our DFT code, r²SCAN single point with density of states (44 atoms, 48 k-points, 384-point k-mesh for the density of states, spin-polarised): 4.8 min on 16 vCPUs (AMD EPYC)."]}}